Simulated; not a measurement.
{"title": "On β-ZrF₄(100), AlCl(CH₃)₂ hands one Cl to one Zr atom that has 1 already, and leaves with one of the surface's halogen atoms", "sort": "barrier of a ligand exchange", "process": "A model of a step in thermal atomic layer etching. Materials and reagents are varied systematically, so this pair needn't be a known or workable etch.", "equation": "F* + AlCl(CH₃)₂ → Cl* + AlF(CH₃)₂", "notation": "A star marks what is bound to the surface. Each gas is the one written molecule, though some would condense or form dimers, as those of Al and Ga do strongly.", "surface": "β-ZrF₄(100). The reacting atom is one of the top Zr atoms, chosen for its low coordination. Before any exchange it has 6 F as neighbours, of which 1 F is terminal. Only paths that hand the ligand to that atom were searched. It already carries 1 Cl in place of as many of the surface's F, in the lowest form that a search with the potential and DFT's relaxations found.", "series": [{"series": "On fluorides and fluorinated surfaces, AlCl(CH₃)₂ hands one Cl to a metal atom that has 1 already, and leaves with one of the surface's halogen atoms", "what_changes": "the surface", "here": "β-ZrF₄(100)"}, {"series": "On β-ZrF₄(100), a reagent hands one Cl to one Zr atom that has 1 already, and leaves with one of the surface's halogen atoms", "what_changes": "the reagent", "here": "AlCl(CH₃)₂"}, {"series": "On β-ZrF₄(100), AlCl(CH₃)₂ hands one Cl after another to one Zr atom", "what_changes": "the number that the atom has already", "here": 1}], "method": {"slab": "The slab was cut from the crystal, at r²SCAN+rVV10's lattice, as a stoichiometric and nonpolar one whose ending the learned potential PET-MAD chose. Both its sides were relaxed in r²SCAN+rVV10 before its lowest atoms were held. For this record DFT relaxed all but the 54 held atoms of the slab's 160 (Zr₃₂ClF₁₂₇), in a periodic cell of 12.59 by 12.59 Å at 75° (1.54 nm²) that is 30 Å high.", "dft": "Plane-wave PAW DFT, with a cutoff of 570 eV (around which the plane waves fade out), the Γ point alone, Gaussian smearing of 0.02 eV and a dipole correction. Each gas is one molecule in a box, at the same cutoff. Structures were converged on r²SCAN+rVV10's own forces, to 0.03 eV/Å unless a doubt says otherwise, by our optimiser, in which a learned potential only chooses the next point. Each energy is then a single point with a search for lower electronic states, magnetic ones included. The values in HSE06-D3(BJ), rev-vdW-DF2, RPBE and ωB97M-V are such single points on r²SCAN+rVV10's structures, and not those methods' own minima or saddles. RPBE has no dispersion term, so can put a state that dispersion binds, as it does a large adsorbed molecule, far too high.", "search": "Paths were searched with the potential PET-MAD (PET-MAD-S 1.6, learned from r²SCAN without spin), with D3(BJ) added. From 16 choices of reacting atoms it relaxed 244 poses with the bonds half made, tried to climb from 45 of them to saddles, and drove the bonds from 20 other starts, and found 26 paths, repeats included. The choices were of these sorts: Al goes to a terminal F that isn't bonded to that Zr atom; Al goes to a bridging F of the same Zr atom; Al goes to a bridging F that isn't bonded to that Zr atom. 3 of the lowest paths were then tried in DFT. The record gives one that runs downhill from the gas if there is one, and otherwise the lowest, preferring those without side reactions. Each saddle has a negative curvature in DFT, and was followed down on both sides. A lower path, or another reaction altogether, may exist. Any barrier between the gas and the path's start wasn't searched for in DFT. Where a path's products lie above its saddle, it was ranked mostly by their energy in the potential. The potential also searched for deeper bound states, from about 30 starts in which the ligand had already passed. In r²SCAN+rVV10, none had a rise to the products over 0.1 eV above the path's largest.", "zero_point_terms": "They are harmonic, from the vibrations of 19 atoms at and around the reacting bonds, with all the others held.", "warnings": "The optimiser's points go through the program's interface for dynamics, which can warn of a trajectory's energy whenever the search jumps to an unrelated structure. A real change of electronic state at a given structure shows against its single point, and is then listed as a doubt."}, "known_errors": ["This sort missed our check against the temperatures at which chlorosilanes begin to exchange Cl for F on fluoride powders, which tests only an order. Over 14 cases, the path's highest point over the free reagent in r²SCAN+rVV10 put 16 of 22 like pairs (73%) in the measured order, where the mark was 75% and chance gives 50%. No other reagent or sort of surface was tested. Si(CH₃)₄, which doesn't react, lay above SiCl₄ on 5 of the 5 fluorides that have both values, where the mark was 5 of 6. No single step's measured barrier was found.", "A search with twice the effort and another seed led DFT to a highest saddle or a product over 0.1 eV lower in 8 of 28 repeated cases (by up to 1.19 eV), and to another sort of outcome in 3. On bare oxides alone, it found a lower one in 4 of 7. A finer k-mesh changed 14 cases' energies by 0.003 eV on average (0.4% of their mean size), and by at most 0.01.", "Molecules and crystals passed our check of the changes between like cases, against measured or tabulated enthalpies, which include the vibrations that these energies lack. r²SCAN+rVV10's mean errors, with their shares of the enthalpies' mean size, were 0.17 eV (5%) for 19 sublimations of halides, 0.10 eV (9%) for 13 gaseous dimers and adducts, 0.31 eV (33%) for 9 gas reactions that each exchange two to four F for Cl (half of it from InF₃ alone) and 0.33 eV (35%) for 4 reactions that form gaseous acetylacetonates. In the first two groups its values mostly lie above the enthalpies. On r²SCAN+rVV10's structures the four shares were 4, 8, 50 and 52% in HSE06-D3(BJ); 11, 10, 39 and 46% in rev-vdW-DF2; 43, 42, 41 and 53% in RPBE; 4, 5, 35 and 24% in ωB97M-V.", "Energies are electronic ones, extrapolated to no smearing, with no zero-point, thermal or entropy terms and no spin–orbit coupling. They hold for this slab and coverage, and the slab's size wasn't varied for this case."], "doubts": ["Some of these results are doubtful; see the notes after them."], "reacting_bonds": {"site_and_mechanism": "Al goes to a terminal F that isn't bonded to that Zr atom", "bonds_to_form": ["Cl162–Zr25", "Al161–F142"], "bonds_to_break": ["Al161–Cl162"]}, "outcome": "One saddle was found on the path. The step's largest rise is from the adsorbed complex to the products apart.", "values": [{"quantity": "barrier", "definition": "The energy of the saddle less that of the adsorbed complex. The path itself starts 0.32 eV above the latter, and no barrier between those two was calculated.", "eV": {"r²SCAN+rVV10": 0.61, "HSE06-D3(BJ)": 0.64, "rev-vdW-DF2": 0.62, "RPBE": 0.71, "ωB97M-V": 0.59}, "agreement": "The slab's 4 methods with dispersion span 0.05 eV, or 8% of r²SCAN+rVV10's value.", "zero_point_term_to_add_eV": {"r²SCAN+rVV10": 0.0}}, {"quantity": "saddle's energy from the gas", "definition": "The energy of the saddle less that of the reactants apart. It's negative where the saddle lies below the gas's level.", "eV": {"r²SCAN+rVV10": -1.16, "HSE06-D3(BJ)": -1.06, "rev-vdW-DF2": -0.82, "RPBE": 0.37, "ωB97M-V": -1.18}, "agreement": "The slab's 4 methods with dispersion agree on the sign, and span 0.36 eV, or 31% of r²SCAN+rVV10's value. RPBE, without dispersion, has the opposite sign to r²SCAN+rVV10.", "zero_point_term_to_add_eV": {"r²SCAN+rVV10": 0.06}}, {"quantity": "reverse barrier", "definition": "The energy of the saddle less that of the path's end.", "eV": {"r²SCAN+rVV10": 0.51, "HSE06-D3(BJ)": 0.54, "rev-vdW-DF2": 0.49, "RPBE": 0.49, "ωB97M-V": 0.47}, "agreement": "The slab's 4 methods with dispersion span 0.07 eV, or 14% of r²SCAN+rVV10's value.", "zero_point_term_to_add_eV": {"r²SCAN+rVV10": -0.01}}, {"quantity": "largest rise", "definition": "Each method's own largest rise from one state to a later one, between the reactants and the products, among the states that it calculated. In r²SCAN+rVV10 it's from the adsorbed complex to the products apart.", "eV": {"r²SCAN+rVV10": 2.18, "HSE06-D3(BJ)": 2.12, "rev-vdW-DF2": 1.89, "RPBE": 1.11, "ωB97M-V": 2.17}, "agreement": "The slab's 4 methods with dispersion span 0.29 eV, or 13% of r²SCAN+rVV10's value.", "zero_point_term_to_add_eV": {"r²SCAN+rVV10": -0.07}}, {"quantity": "adsorption energy", "definition": "The energy of the adsorbed complex less that of the reactants apart. It's negative where the gas binds. That state is a chemically bound adduct, with Al161–F143 formed. Only places near the reacting sites were searched.", "eV": {"r²SCAN+rVV10": -1.77, "HSE06-D3(BJ)": -1.7, "rev-vdW-DF2": -1.44, "RPBE": -0.34, "ωB97M-V": -1.77}, "agreement": "The slab's 4 methods with dispersion agree on the sign, and span 0.33 eV, or 19% of r²SCAN+rVV10's value. RPBE, without dispersion, has the same sign as r²SCAN+rVV10.", "zero_point_term_to_add_eV": {"r²SCAN+rVV10": 0.07}}, {"quantity": "reaction energy", "definition": "The energy of the products apart less that of the reactants apart. It's negative where the step releases energy. The surface after was relaxed from this path's end, and may not be in its lowest form.", "eV": {"r²SCAN+rVV10": 0.41, "HSE06-D3(BJ)": 0.42, "rev-vdW-DF2": 0.45, "RPBE": 0.77, "ωB97M-V": 0.41}, "agreement": "The slab's 4 methods with dispersion agree on the sign, and span 0.04 eV, or 10% of r²SCAN+rVV10's value. RPBE, without dispersion, has the same sign as r²SCAN+rVV10.", "zero_point_term_to_add_eV": {"r²SCAN+rVV10": 0.0}}, {"quantity": "reaction energy before anything leaves", "definition": "The energy of the path's end less that of the reactants apart.", "eV": {"r²SCAN+rVV10": -1.66, "HSE06-D3(BJ)": -1.61, "rev-vdW-DF2": -1.31, "RPBE": -0.12, "ωB97M-V": -1.65}, "agreement": "The slab's 4 methods with dispersion agree on the sign, and span 0.35 eV, or 21% of r²SCAN+rVV10's value. RPBE, without dispersion, has the same sign as r²SCAN+rVV10.", "zero_point_term_to_add_eV": {"r²SCAN+rVV10": 0.07}}, {"quantity": "desorption energy of what leaves", "definition": "The energy of the products apart less that of the path's end. It includes the surface's relaxation afterwards, and no barrier to it was searched for.", "eV": {"r²SCAN+rVV10": 2.08, "HSE06-D3(BJ)": 2.02, "rev-vdW-DF2": 1.76, "RPBE": 0.89, "ωB97M-V": 2.05}, "agreement": "The slab's 4 methods with dispersion agree on the sign, and span 0.32 eV, or 15% of r²SCAN+rVV10's value. RPBE, without dispersion, has the same sign as r²SCAN+rVV10.", "zero_point_term_to_add_eV": {"r²SCAN+rVV10": -0.07}}, {"quantity": "reaction energy once the surface has settled", "definition": "The same equation's energy, with the surface after in the lowest form that a separate search found for the ligand on that atom. It was relaxed by DFT, at a cutoff of 570 eV throughout, and no path to it was calculated. This record's doubts don't cover that form.", "eV": {"r²SCAN+rVV10": 0.12, "rev-vdW-DF2": 0.14, "RPBE": 0.4, "HSE06-D3(BJ)": 0.11, "ωB97M-V": 0.1}, "agreement": "The slab's 4 methods with dispersion agree on the sign, and span 0.04 eV, or 33% of r²SCAN+rVV10's value. RPBE, without dispersion, has the same sign as r²SCAN+rVV10."}], "rate_constants": {"about": "log₁₀ of rates in s⁻¹ over one saddle at one site, by harmonic transition-state theory. Each takes its method's energies, and r²SCAN+rVV10's quantum vibrations of the atoms that the zero-point terms cover, with those under 50 cm⁻¹ raised to that. The spread is that of the methods with dispersion. It isn't the whole error, since tunnelling, other paths, anharmonic motion and the other atoms' entropy are left out. None is given where a barrier is too low for the theory, or from a molecule that the method binds by under 3kT. They haven't been checked against measurements, and aren't rates of growth or etching.", "tables": [{"of": "From the gas over the saddle. It's for a free site and an ideal gas at 1 Torr, and holds while adsorbed molecules mostly desorb again. None is given where they would mostly fill the site. The products lie above this saddle, so the whole step can be far slower.", "rates": [{"celsius": 350, "log10_per_second": {"r²SCAN+rVV10": null, "HSE06-D3(BJ)": null, "rev-vdW-DF2": 4.5, "RPBE": -5.1, "ωB97M-V": null}}]}, {"of": "From the adsorbed complex over the saddle. The molecule can desorb instead, so this doesn't rank gases by how readily they react. The products lie above this saddle, so the whole step can be far slower.", "rates": [{"celsius": 150, "log10_per_second": {"r²SCAN+rVV10": 5.0, "HSE06-D3(BJ)": 4.7, "rev-vdW-DF2": 4.9, "RPBE": 3.8, "ωB97M-V": 5.3}, "spread_in_decades": 0.6}, {"celsius": 250, "log10_per_second": {"r²SCAN+rVV10": 6.4, "HSE06-D3(BJ)": 6.1, "rev-vdW-DF2": 6.3, "RPBE": 5.4, "ωB97M-V": 6.6}, "spread_in_decades": 0.5}, {"celsius": 350, "log10_per_second": {"r²SCAN+rVV10": 7.3, "HSE06-D3(BJ)": 7.1, "rev-vdW-DF2": 7.3, "RPBE": 6.5, "ωB97M-V": 7.5}, "spread_in_decades": 0.4}]}, {"of": "Backwards from the path's end over the saddle. The molecule can desorb instead, so this doesn't rank gases by how readily they react.", "rates": [{"celsius": 150, "log10_per_second": {"r²SCAN+rVV10": 6.4, "HSE06-D3(BJ)": 6.0, "rev-vdW-DF2": 6.7, "RPBE": 6.6, "ωB97M-V": 6.9}, "spread_in_decades": 0.9}, {"celsius": 250, "log10_per_second": {"r²SCAN+rVV10": 7.6, "HSE06-D3(BJ)": 7.3, "rev-vdW-DF2": 7.8, "RPBE": 7.8, "ωB97M-V": 8.0}, "spread_in_decades": 0.7}, {"celsius": 350, "log10_per_second": {"r²SCAN+rVV10": 8.4, "HSE06-D3(BJ)": 8.1, "rev-vdW-DF2": 8.5, "RPBE": 8.5, "ωB97M-V": 8.7}, "spread_in_decades": 0.6}]}]}, "notes": ["The potential also found a route to the products apart with no saddle, whose top it puts at +0.3 eV, so the gas may be able to leave without crossing this one.", "The bond Al161–F142 is already made at the path's start, so the reagent is chemically bound there, and any barrier to that bond's forming is unknown."], "states": {"about": "All of these are r²SCAN+rVV10's, unless a key names another method. An atom's number is its place in the cell, and a bonded neighbour is any atom within about 1.3 times the sum of the covalent radii, which at a saddle can be a mere contact. Energies count from the surface before the step, with any arriving gas far away. An imaginary wavenumber is from DFT's curvature along a direction that the optimiser's model gave, so its size is a lower limit. A slab's gap and edges are those of the whole thin slab at its k-points, surface states and underside included, so they aren't the material's own. Where a molecule has no bound empty level, its LUMO is a state of its box. The dipole is the whole cell's, and is positive where its positive end is on top.", "in_order": [{"state": "the surface before the step", "is": "a minimum", "bonded_neighbours_Å": {"Zr25": "F133 2.01, F110 2.03, F119 2.04, F124 2.05, F116 2.12, Cl160 2.32", "F142": "Zr21 1.91"}, "bader_charges_e": {"Zr25": 2.79, "F142": -0.69}, "gap_eV": {"r²SCAN+rVV10": 4.12, "HSE06-D3(BJ)": 5.16}, "band_edges_from_the_vacuum_eV": {"r²SCAN+rVV10": {"highest_filled": -9.34, "lowest_empty": -5.22}, "HSE06-D3(BJ)": {"highest_filled": -10.03, "lowest_empty": -4.87}}, "dipole_e_Å": 0.05}, {"state": "the arriving gas", "is": "a molecule of AlC₂H₆Cl", "lengths_Å": {"Al161–Cl162": 2.11}, "bonded_neighbours_Å": {"Al161": "C167 1.94, C163 1.94, Cl162 2.11", "Cl162": "Al161 2.11"}, "bader_charges_e": {"Al161": 2.36, "Cl162": -0.85}, "homo_lumo_gap_eV": {"r²SCAN+rVV10": 5.82, "HSE06-D3(BJ)": 6.49}}, {"state": "the adsorbed complex", "is": "a minimum off the path, the lowest that was found with the gas whole, which may lie at another site", "energy_eV": -1.77, "lengths_Å": {"Al161–Cl162": 2.32, "Al161–F143": 1.85, "Cl162–Zr25": 2.66}, "bonded_neighbours_Å": {"Zr25": "F110 2.07, F119 2.09, F133 2.10, F124 2.11, F116 2.11, Cl160 2.33, Cl162 2.66", "F143": "Al161 1.85, Zr24 2.04", "Al161": "F143 1.85, C163 1.93, C167 1.93, Cl162 2.32", "Cl162": "Al161 2.32, Zr25 2.66"}, "bader_charges_e": {"Zr25": 2.76, "F143": -0.83, "Al161": 2.42, "Cl162": -0.76, "sum over the atoms from the gas": 0.17}, "gap_eV": {"r²SCAN+rVV10": 2.21, "HSE06-D3(BJ)": 3.21}, "dipole_e_Å": 0.3, "other_bonds_since_the_reactants": "F143–Al161 formed"}, {"state": "the path's start", "is": "a minimum", "energy_eV": -1.44, "lengths_Å": {"Cl162–Zr25": 2.56, "Al161–F142": 1.84, "Al161–Cl162": 2.38}}, {"state": "the saddle", "is": "a saddle", "energy_eV": -1.16, "lengths_Å": {"Cl162–Zr25": 2.42, "Al161–F142": 1.84, "Al161–Cl162": 2.84}, "angles_deg": {"Al161–Cl162–Zr25": 92, "Cl162–Al161–F142": 116}, "imaginary_wavenumber_per_cm": 84, "bonded_neighbours_Å": {"Zr25": "F119 2.05, F133 2.08, F116 2.10, F110 2.12, F124 2.14, Cl162 2.42, Cl160 2.49", "F142": "Al161 1.84, Zr21 2.08", "Al161": "F142 1.84, C163 1.93, C167 1.94, Cl160 2.70, Cl162 2.84", "Cl162": "Zr25 2.42, Al161 2.84"}, "bader_charges_e": {"Zr25": 2.76, "F142": -0.83, "Al161": 2.4, "Cl162": -0.64}, "gap_eV": {"r²SCAN+rVV10": 2.04, "HSE06-D3(BJ)": 3.03}, "dipole_e_Å": 0.25, "other_bonds_since_the_reactants": "Cl160–Al161 formed"}, {"state": "the path's end", "is": "a minimum", "energy_eV": -1.66, "lengths_Å": {"Cl162–Zr25": 2.37, "Al161–F142": 1.82, "Al161–Cl162": 4.27}, "bonded_neighbours_Å": {"Zr25": "F116 2.05, F133 2.09, F119 2.09, F110 2.12, F124 2.18, Cl162 2.37, Cl160 2.54", "F142": "Al161 1.82, Zr21 2.11", "Al161": "F142 1.82, C163 1.93, C167 1.93, Cl160 2.35", "Cl162": "Zr25 2.37"}, "bader_charges_e": {"Zr25": 2.76, "F142": -0.84, "Al161": 2.42, "Cl162": -0.58}, "gap_eV": {"r²SCAN+rVV10": 2.13, "HSE06-D3(BJ)": 3.12}, "dipole_e_Å": 0.21, "other_bonds_since_the_reactants": "Cl160–Al161 formed"}, {"state": "the surface after the step", "is": "a minimum", "lengths_Å": {"Cl162–Zr25": 2.4}, "bonded_neighbours_Å": {"Zr25": "F133 2.08, F124 2.15, F119 2.16, F116 2.16, F110 2.29, Cl160 2.34, Cl162 2.40", "Cl162": "Zr25 2.40"}, "bader_charges_e": {"Zr25": 2.71, "Cl162": -0.61}, "gap_eV": {"r²SCAN+rVV10": 3.41, "HSE06-D3(BJ)": 4.4}, "band_edges_from_the_vacuum_eV": {"r²SCAN+rVV10": {"highest_filled": -8.69, "lowest_empty": -5.28}, "HSE06-D3(BJ)": {"highest_filled": -9.33, "lowest_empty": -4.93}}, "dipole_e_Å": -0.01}, {"state": "the leaving gas", "is": "a molecule of AlC₂H₆F", "lengths_Å": {"Al161–F142": 1.66}, "bonded_neighbours_Å": {"F142": "Al161 1.66", "Al161": "F142 1.66, C163 1.94, C167 1.94"}, "bader_charges_e": {"F142": -0.89, "Al161": 2.41}, "homo_lumo_gap_eV": {"r²SCAN+rVV10": 6.15, "HSE06-D3(BJ)": 6.7}}]}, "structures": {"about": "Positions in Å of the reacting groups and the atoms that hold them, with the vacuum along +z. The minima and saddles are r²SCAN+rVV10's. The slab is periodic in its plane, so two bonded atoms may be printed a cell apart.", "the path's start": "Zr21 18.73 9.76 17.90; Zr25 15.17 11.79 17.94; F110 17.16 11.14 17.87; F116 16.02 12.92 16.35; F119 13.25 11.77 17.16; F124 15.28 10.49 16.27; F133 14.46 13.70 18.28; F142 17.72 9.55 19.70; Cl160 14.51 9.80 19.08; Al161 17.28 10.54 21.19; Cl162 16.19 12.42 20.21; C163 15.98 9.55 22.23; H164 16.29 9.50 23.27; H165 14.98 9.99 22.20; H166 15.88 8.52 21.87; C167 18.96 11.31 21.76; H168 19.66 10.54 22.09; H169 19.46 11.89 20.98; H170 18.80 11.99 22.61", "the saddle": "Zr21 18.70 9.73 17.91; Zr25 15.15 11.83 17.95; F110 17.15 11.14 18.11; F116 16.10 12.93 16.43; F119 13.24 11.64 17.23; F124 15.32 10.51 16.28; F133 14.31 13.72 18.08; F142 17.49 9.00 19.43; Cl160 14.66 9.63 19.02; Al161 16.65 9.84 20.83; Cl162 15.53 12.39 20.28; C163 15.63 8.65 21.96; H164 16.25 8.29 22.79; H165 14.77 9.16 22.40; H166 15.24 7.78 21.42; C167 18.11 10.96 21.44; H168 18.95 10.32 21.77; H169 18.52 11.66 20.71; H170 17.79 11.55 22.30", "the path's end": "Zr21 18.65 9.66 17.92; Zr25 15.19 11.94 17.94; F110 17.08 10.98 18.08; F116 16.01 12.86 16.30; F119 13.26 11.56 17.25; F124 15.31 10.40 16.41; F133 14.08 13.70 17.96; F142 17.19 8.64 19.06; Cl160 14.45 10.03 19.45; Al161 16.20 8.91 20.56; Cl162 16.19 13.10 19.74; C163 15.33 7.28 21.12; H164 16.04 6.51 21.41; H165 14.70 7.49 22.00; H166 14.67 6.85 20.36; C167 17.20 10.16 21.65; H168 17.98 9.63 22.21; H169 17.68 10.96 21.10; H170 16.55 10.63 22.39"}, "notes_on_the_results": {"doubts": ["The highest saddle lies 0.9 eV above the top of the potential's best path. Either the potential is that far off here, or DFT has lost a lower route.", "This path leaves the surface 0.29 eV above its lowest form, so its reaction energy, and any rise to its products, overstate what the exchange has to cost."]}, "run_times": ["search for low forms with the learned potential PET-MAD and D3(BJ), 4 runs (155 to 160 atoms): 1,865 to 4,653 s each on 16 vCPUs (AMD EPYC, Intel Xeon).", "r²SCAN+rVV10 relaxation, with the learned potential PET-MAD choosing the steps, 17 runs (160 to 170 atoms): 53 to 731 s each on 16 vCPUs (AMD EPYC, AMD EPYC 9755, Intel Xeon).", "r²SCAN+rVV10 single point, with a search for lower electronic states, 20 runs (160 to 170 atoms): 111 to 665 s each on 16 vCPUs (AMD EPYC, Intel Xeon).", "search for a molecule's low forms with the learned potential OrbMol-v2, 2 runs (10 atoms): 18 to 21 s each on 8 vCPUs (AMD EPYC).", "search for the step's paths with the learned potential PET-MAD and D3(BJ) (170 atoms): 9,374 s on 16 vCPUs (AMD EPYC).", "r²SCAN+rVV10 relaxation of a molecule in the DFT code, with the learned potential PET-MAD choosing the steps, 3 runs (10 atoms): 19 to 38 s each on 8 vCPUs (AMD EPYC).", "r²SCAN+rVV10 single point of a molecule in the DFT code, with a search for lower electronic states, 5 runs (10 atoms): 26 to 56 s each on 8 vCPUs (AMD EPYC).", "r²SCAN+rVV10 search for saddles and their ends in the DFT code, with the learned potential PET-MAD choosing the steps (170 atoms): 5,976 s on 16 vCPUs (Intel Xeon).", "rev-vdW-DF2 single point of a molecule in the DFT code, with a search for lower electronic states, 4 runs (10 atoms): 18 to 38 s each on 8 vCPUs (AMD EPYC).", "RPBE single point of a molecule in the DFT code, with a search for lower electronic states, 4 runs (10 atoms): 11 to 21 s each on 8 vCPUs (AMD EPYC).", "HSE06-D3(BJ) single point of a molecule in the DFT code, with a search for lower electronic states, 4 runs (10 atoms): 29 to 45 s each on 8 vCPUs (AMD EPYC).", "ωB97M-V single point of a molecule in the DFT code, with a search for lower electronic states, 2 runs (10 atoms): 50 to 120 s each on 8 vCPUs (AMD EPYC).", "rev-vdW-DF2 single point, with a search for lower electronic states, 4 runs (160 atoms): 52 to 94 s each on 16 vCPUs (AMD EPYC).", "RPBE single point, with a search for lower electronic states, 4 runs (160 atoms): 39 to 81 s each on 16 vCPUs (AMD EPYC, Intel Xeon 6975P-C).", "HSE06-D3(BJ) single point, with a search for lower electronic states (160 atoms): 27 s on one H100.", "ωB97M-V single point, with a search for lower electronic states (160 atoms): 62 s on one H100.", "rev-vdW-DF2 single points on 4 structures in the DFT code, with a search for lower electronic states (170 atoms): 982 s on 16 vCPUs (Intel Xeon).", "RPBE single points on 4 structures in the DFT code, with a search for lower electronic states (170 atoms): 285 s on 16 vCPUs (AMD EPYC).", "HSE06-D3(BJ) single points on 4 structures in the DFT code, with a search for lower electronic states (170 atoms): 107 s on one H100.", "ωB97M-V single points on 4 structures in the DFT code, with a search for lower electronic states (170 atoms): 261 s on one H100.", "r²SCAN+rVV10 force constants by finite differences in the DFT code, 5 runs (160 to 170 atoms): 680 to 5,096 s each on 16 vCPUs (AMD EPYC, Intel Xeon).", "r²SCAN+rVV10 force constants by finite differences in the DFT code, 2 runs (10 atoms): 241 to 478 s each on 8 vCPUs (AMD EPYC).", "search for bound states with the learned potential PET-MAD and D3(BJ) (170 atoms): 539 s on 16 vCPUs (AMD EPYC).", "search for low forms with the learned potential PET-MAD and D3(BJ), 2 runs (155 to 160 atoms): 2,904 to 3,748 s each on 32 vCPUs (AMD EPYC).", "HSE06-D3(BJ) single point, with a search for lower electronic states, 2 runs (160 atoms): 22 to 23 s each on one H200.", "ωB97M-V single point, with a search for lower electronic states, 2 runs (160 atoms): 59 to 68 s each on one H200.", "HSE06-D3(BJ) single point, with a search for lower electronic states (160 atoms): 834 s on 16 vCPUs (AMD EPYC).", "ωB97M-V single point, with a search for lower electronic states (160 atoms): 3,132 s on 16 vCPUs (AMD EPYC).", "r²SCAN+rVV10 relaxation of a molecule in the DFT code, with the learned potential OrbMol-v2 choosing the steps, 2 runs (10 atoms): 19 to 28 s each on 16 vCPUs (AMD EPYC).", "a run of the DFT code that needed more memory, 2 runs (10 atoms): 33 to 49 s each on 8 vCPUs (AMD EPYC).", "ωB97M-V single point of a molecule in the DFT code, with a search for lower electronic states, 2 runs (10 atoms): 17 to 19 s each on one H200."]}